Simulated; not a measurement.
{"what": "The passage of one O₂ molecule from the gas through graphene with a ten-atom hole (two fused rings) whose 8 rim atoms each carry one H.", "series": ["Gases through graphene with a ten-atom hole (two fused rings) whose 8 rim atoms each carry one H (the gas changes)", "O₂ through openings in graphene (the opening changes)", "O₂ through sheets with a ten-atom hole (two fused rings) whose 8 rim atoms each carry one H (the sheet changes)"], "method": "Plane-wave PAW DFT in VASP 6.6.1, with Gaussian smearing of 0.05 eV, and a correction of the energy for the cell's dipole. Structures, and every value that names no other method, are from r²SCAN+rVV10 on a shifted 2×2 k-mesh, at its own lattice constant. Structures, paths and vibrations are on quicker settings (450 eV, coarser grids and softer datasets), and the values under energies are single points at 500 eV. At each minimum and top the next lower total moment was tried too. So was the next higher, if the free guest and the empty sheet have that much, if moments were opposed, or if the gap for turning a spin was under 1.2 eV. Where a low-lying state had two or more unpaired electrons on separate atoms, one start with those opposed was tried as well. The values of HSE06+D3(BJ), rev-vdW-DF2, RPBE+D3(0) are single points at those structures, from r²SCAN+rVV10's lowest spin state and any of another total within 0.4 eV, and not their own minima or saddles. D3 is added by the library dftd3, with no three-body term. Each value under energies includes the change that r²SCAN+rVV10 gave on a shifted 4×4 k-mesh. The periodic cell is neutral, with one guest, and the sheet free-standing, with no substrate or field. Spin is collinear, with no spin–orbit coupling. Energies are static, with no zero-point or thermal terms, except where they say so.", "search": "The learned potential PET-MAD-S 1.6 proposed the structures. It relaxed the gas from 36 random places and turns within the sheet, each at a fixed height and within 3.3 Å of the defect's middle, and from ten above it. From 3 of the lowest of those in which the gas and the sheet stayed whole, it pulled the gas out to both sides, which gave 3 whole ways through. r²SCAN+rVV10 followed the lowest from end to end, by our own optimiser: each image was relaxed across the path, with a spring to its proposed place, and the saddles of any highest humps were then converged with no spring. A saddle's order was tested only in the gas's own vibrations. Minima were relaxed in r²SCAN+rVV10 with every atom free and the cell fixed. No way was tried on which the gas comes out in pieces or changes atoms with the sheet, and reactions weren't searched for, so a lower route or minimum may exist.", "lab_check": "This kind missed four of its five marks against measurements, in r²SCAN+rVV10, one of them only for want of two rates. The barriers out of bilayer silica's cage for Ar, Kr and Xe are 1% under, 11% over and 22% over those that we infer from release temperatures on Ru (Zhong et al., Adv. Funct. Mater. 29, 1806583), so their rise from Ar to Xe is 57% too steep. Ten wells on graphene are 19% deeper in all than values scaled from graphite's, and neon's twice as deep. Three wells' heights are within 4%. Of twelve measured limits on rates through perfect sheets, ten are met, and for two we have no rate. We found no measured barrier for a known vacancy, boundary or hole, so those are unchecked.", "known_errors": "The search can miss a lower path or minimum. Eight random cases were searched again, harder and from another seed: seven gave the same within 2 meV, and one a top 16% higher. In cells 1.8 times as large, three cases on graphene and h-BN had tops and wells within 7%. The other functionals are at the main one's lattice constant, so part of their spread is strain. In graphene and h-BN, RPBE gains about 0.8 eV for each Å by which the sheet's bonds lengthen in all, which can be most of a low barrier, and rev-vdW-DF2 a third of that. On the chalcogenides that turns the relaxations' noise into up to 0.01 eV, or all of helium's well. ", "definitions": "Energies count from the free, relaxed gas and the empty sheet, unless they say otherwise. The path runs from above the sheet to below it. A height is that of the gas's centre of mass over the sheet's middle plane, as that lies about the opening. A well is a minimum in which the gas is whole, and none of its atoms lies within 1.2 times their covalent radii's sum of one of the sheet's. A minimum that fails that test counts as bonded, but for a noble gas's. The energy that is simply called the well's is that of the lowest before the path's first hump, or where the faces are alike, of any deeper one after its last, whose mirror image would come first. One within the opening is any between the first and last humps, and can lie outside the sheet. The contacts are the shortest, and the tightest for the atoms' covalent radii, and needn't be whole shells. An element's widening is the mean move, away from the gas and within the sheet's plane, of its atom that is nearest to the gas and any up to 0.3 Å further. A tilt is the angle of the molecule's axis from the upward normal.", "doubts": ["Some of these results are doubtful; see the notes after them."], "empty_sheet": {"cell": "C86H8", "lattice_constant_A": 2.456, "faces_are_alike": true, "widest_straight_channel_radius_to_the_nuclei_A": 2.15, "buckling_A": 0.02, "cell_moment_muB": 0, "about": "This is the lowest form that was found from starts near the plain cut. One whose atoms have hopped to other sites could be lower.", "largest_move_as_the_opening_relaxed_A": 0.33}, "free_gas": {"bonds_A": ["O–O 1.223"], "moment_muB": {"r²SCAN+rVV10": 2.0, "HSE06+D3(BJ)": 2.0, "rev-vdW-DF2": 2.0, "RPBE+D3(0)": 2.0}}, "outcome": "No well is given, as the one that was found proved unreliable.", "energies": {"top_over_the_free_gas_eV": {"r²SCAN+rVV10": 0.002, "HSE06+D3(BJ)": 0.248, "rev-vdW-DF2": -0.1, "RPBE+D3(0)": -0.211}}, "agreement": {"top_over_the_free_gas": "The 4 functionals span 0.46 eV, and differ in sign.", "note": "At the top the sheet's bonds are 0.26 Å longer in all than when it is empty. By a fit across our cases, that alone lowers RPBE+D3(0)'s value by about 0.2 eV, as the sheet isn't at its own lattice constant, so the spread here isn't that of the fully relaxed methods."}, "the_gas's_vibrations_per_cm": {"about": "Harmonic, with the sheet held still, and negative where imaginary. Those under about 100 are within the noise.", "free": [1645], "at_the_top": [52, 78, 107, 150, 1374], "along_the_path": -51}, "what_zero_point_energy_would_add_to_the_top_eV": 0.007, "rates": {"about": "Passages a second through one opening, from the gas at 1 bar, by harmonic transition-state theory with no tunnelling: the prefactor times exp(−top/kT). The prefactor has the ideal gas's free energy, and its vibrations and zero-point energy, free and at the top, with the sheet held still and soft or imaginary modes taken as at least 50 cm⁻¹. It counts one saddle, however many alike there are, and assumes that the opening is empty, so it's rough, by a factor of ten or more. A method whose rate would exceed that at which the gas arrives at the channel is left out.", "at_25_C": {"the_gas's_entropy_J_per_mol_K": 205, "log10_of_arrivals_per_s": 8.6, "log10_of_the_prefactor_per_s": 5.8, "log10_of_the_rate_per_s": {"r²SCAN+rVV10": 5.8, "HSE06+D3(BJ)": 1.6, "rev-vdW-DF2": 7.5}, "spread_in_decades": 5.9}, "at_400_C": {"the_gas's_entropy_J_per_mol_K": 230, "log10_of_arrivals_per_s": 8.4, "log10_of_the_prefactor_per_s": 6.2, "log10_of_the_rate_per_s": {"r²SCAN+rVV10": 6.2, "HSE06+D3(BJ)": 4.3, "rev-vdW-DF2": 6.9, "RPBE+D3(0)": 7.8}, "spread_in_decades": 3.4}}, "top_of_the_path": {"height_A": 0.28, "from_the_axis_A": 0.11, "tilt_degrees": 19, "own_bonds_A": ["O–O 1.247"], "closest_contacts_A": ["O to H 2.32", "O to H 2.36", "O to H 2.37", "O to H 2.42", "O to H 2.44", "O to H 2.50"], "bader_charge_e": -0.18, "widening_A": {"H": 0.06}, "largest_move_of_a_sheet_atom_A": 0.87, "cell_moment_muB": {"r²SCAN+rVV10": 1.88, "HSE06+D3(BJ)": 2.0, "rev-vdW-DF2": 1.81, "RPBE+D3(0)": 1.82}, "energy_of_deforming_the_sheet_alone_eV": 0.07}, "path": {"about": "In r²SCAN+rVV10 on the quicker settings and the coarser mesh, with the smearing's entropy. Here energies count from the first image, in which the gas is already near the sheet. The images include the saddles that were climbed. The others are only roughly relaxed, on springs, and can lie a few per cent over those. Of two humps that mirror each other only one was climbed.", "images_height_A": [3.38, 2.99, 2.6, 2.21, 1.82, 1.56, 1.19, 0.83, 0.28, 0.04, -0.35, -0.74, -1.09, -1.46, -1.83, -2.21, -2.6, -2.99, -3.38], "images_eV": [0.0, -0.02, -0.05, -0.06, -0.05, -0.04, 0.01, 0.04, 0.06, 0.06, 0.06, 0.05, 0.02, -0.02, -0.06, -0.06, -0.05, -0.02, 0.0], "images_tilt_degrees": [12, 12, 12, 13, 22, 10, 7, 13, 19, 16, 10, 12, 6, 7, 11, 8, 8, 9, 10], "images_cell_moment_muB": [2.0, 2.0, 2.0, 2.0, 2.0, 1.9, 1.9, 1.9, 1.9, 1.9, 1.9, 1.8, 1.9, 1.9, 1.9, 2.0, 2.0, 2.0, 2.0], "saddles": [{"height_A": 0.28, "eV": 0.06}]}, "structures": {"about": "Cartesian positions in Å, from r²SCAN+rVV10, of the guest and then of 30 of the sheet's atoms about its way.", "cell": [[14.736, 8.508, 0.0], [-14.736, 8.508, 0.0], [0.0, 0.0, 14.0]], "empty": ["C 3.09 -1.78 -0.01", "C 4.32 -2.49 0.00", "C 3.11 -0.38 -0.01", "C 4.28 0.34 -0.01", "C -3.09 1.78 0.01", "C -1.88 2.50 0.01", "C -1.85 3.88 0.00", "C -0.60 4.61 0.00", "C 0.62 3.96 0.00", "C 3.12 2.51 0.00", "C 4.29 1.79 0.00", "C 3.09 3.90 0.00", "C -3.09 -3.90 0.00", "C -1.84 -4.62 0.00", "C -0.62 -3.96 0.00", "C 0.60 -4.61 0.00", "C 1.85 -3.88 0.00", "C 1.88 -2.50 -0.01", "C -4.29 -1.79 0.00", "C -3.12 -2.51 0.00", "C -4.28 -0.34 0.01", "C -3.11 0.38 0.01", "H -0.62 -2.88 0.00", "H -2.19 -1.97 0.01", "H -2.14 -0.12 0.01", "H -0.97 1.91 0.01", "H 0.62 2.88 0.00", "H 2.19 1.97 0.00", "H 2.14 0.12 -0.01", "H 0.97 -1.91 -0.01"], "top_of_the_path": ["O 0.05 -0.08 -0.34", "O -0.24 0.21 0.84", "C 3.11 -1.80 0.53", "C 4.33 -2.50 0.35", "C 3.14 -0.39 0.58", "C 4.30 0.33 0.39", "C -3.12 1.80 -0.57", "C -1.91 2.52 -0.64", "C -1.86 3.89 -0.42", "C -0.60 4.61 -0.29", "C 0.61 3.95 -0.21", "C 3.11 2.50 0.19", "C 4.30 1.78 0.27", "C 3.08 3.89 0.06", "C -3.08 -3.89 -0.08", "C -1.83 -4.61 0.04", "C -0.61 -3.95 0.17", "C 0.60 -4.61 0.26", "C 1.86 -3.89 0.39", "C 1.90 -2.52 0.58", "C -4.30 -1.78 -0.30", "C -3.11 -2.50 -0.23", "C -4.30 -0.33 -0.43", "C -3.14 0.39 -0.65", "H -0.61 -2.87 0.20", "H -2.18 -1.96 -0.28", "H -2.21 -0.11 -0.86", "H -1.00 1.97 -0.84", "H 0.61 2.87 -0.26", "H 2.18 1.96 0.22", "H 2.20 0.12 0.75", "H 1.00 -1.96 0.75"]}, "notes_on_the_results": {"doubts": ["1 of the proposed minima didn't relax in DFT, and could be lower."]}, "run_times": ["r²SCAN+rVV10 relaxations of the perfect sheet's unit in VASP, at eight lattice constants (2 atoms): 292 s on 8 vCPUs (AMD EPYC).", "starting structures, relaxed by the learned potential PET-MAD-S 1.6, 2 runs (94 atoms): 113 to 251 s each on 4 vCPUs (AMD EPYC).", "r²SCAN+rVV10 relaxation in VASP, with any trials of other spin states, 7 runs (94 to 96 atoms): 1,647 to 24,989 s each on 16 vCPUs (AMD EPYC, Intel Xeon).", "r²SCAN+rVV10 relaxation in VASP, with any trials of other spin states (2 atoms): 500 s on 8 vCPUs (AMD EPYC).", "a search for resting places and paths, by the learned potential PET-MAD-S 1.6 (96 atoms): 484 s on 8 vCPUs (AMD EPYC).", "r²SCAN+rVV10 relaxation of one image across its path, in VASP, 35 runs (96 atoms): 2,457 to 23,623 s each on 16 vCPUs (AMD EPYC, Intel Xeon).", "r²SCAN+rVV10 search for a saddle in VASP, which didn't settle (96 atoms): 27,116 s on 16 vCPUs (AMD EPYC).", "r²SCAN+rVV10 search for a saddle in VASP, with the guest's vibrations and any trials of other spin states there (96 atoms): 37,219 s on 16 vCPUs (Intel Xeon).", "single points in VASP, with any trials of other spin states, by r²SCAN+rVV10, rev-vdW-DF2, RPBE+D3(0), 2 runs (94 to 96 atoms): 10,741 to 28,168 s each on 16 vCPUs (AMD EPYC).", "single points in VASP, with any trials of other spin states, by r²SCAN+rVV10, HSE06+D3(BJ), 3 runs (94 to 96 atoms): 3,631 to 14,401 s each on 32 vCPUs (AMD EPYC, Intel Xeon).", "single points in VASP, with no result as it passed its time limit: 54,004 s on 16 vCPUs (AMD EPYC).", "single points in VASP, with any trials of other spin states, by r²SCAN+rVV10, rev-vdW-DF2, RPBE+D3(0) (96 atoms): 29,092 s on 32 vCPUs (AMD EPYC).", "single points in VASP, with any trials of other spin states, by r²SCAN+rVV10 (94 atoms): 3,340 s on 16 vCPUs (AMD EPYC).", "the guest's vibrations by finite differences, in r²SCAN+rVV10, in VASP (2 atoms): 1,235 s on 8 vCPUs (AMD EPYC).", "single points in VASP, with any trials of other spin states, by r²SCAN+rVV10, rev-vdW-DF2, RPBE+D3(0) (2 atoms): 778 s on 8 vCPUs (Intel Xeon).", "single points in VASP, with any trials of other spin states, by r²SCAN+rVV10, HSE06+D3(BJ) (2 atoms): 480 s on 8 vCPUs (Intel Xeon).", "single points in VASP, with any trials of other spin states, by r²SCAN+rVV10 (2 atoms): 155 s on 8 vCPUs (AMD EPYC)."]}